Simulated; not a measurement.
{"formula": "Na3SmTm2Se6", "space_group": "C2/m", "property": "band gap", "method": {"name": "HSE06, without phonons or spin–orbit coupling", "program": "our DFT code", "known_error": "In our tests on six semiconductors with 4f electrons in the core, HSE06's gap was narrower than the measured one, mostly an edge of absorption, by 0.35 eV on average and by up to 0.6."}, "notes": ["HSE06's band edges were sought on its k-mesh, at points where the ground state's bands lie at or near their edges, and where its own levels pointed to a narrower gap. So a place that symmetry doesn't fix is usually taken from those bands, and is only rough.", "Real 4f levels can lie within the gap, and absorb light below it.", "Coordinates of k are in the reciprocal axes of the conventional cell.", "The remaining notes are on the crystal's structure and ground state.", "Sm and Tm are calculated as trivalent, with their 4f electrons held in the core, so those moments and levels are left out. Their PAW files are pslibrary's, regenerated with an added f projector that was set by agreement with VASP.", "Sm's empty 4f level may really lie below the conduction band, and narrow the gap. Tm's empty 4f level may really lie below the conduction band, and narrow the gap."], "structure": {"cell": {"a": 7.098, "b": 12.291, "c": 7.261, "beta": 109.05}, "sites": [["Na", "2a", 0, 0, 0], ["Na", "4g", 0, 0.335, 0], ["Sm", "2d", 0, 0.5, 0.5], ["Tm", "4h", 0, 0.1669, 0.5], ["Se", "4i", 0.2357, 0, 0.7323], ["Se", "8j", 0.2484, 0.3291, 0.732]], "relaxed_in": "r²SCAN+rVV10", "starting_structure": "a calculated one from the Alexandria database"}, "values": {"band_gap_eV": 2.63, "gap_type": "indirect", "valence_top_at": "Γ", "conduction_bottom_at": "zone-boundary point k = (0, 1, 0)", "least_direct_gap_eV": 3.14, "least_direct_gap_at": "near k = (0, 0.83, 0)"}, "ground_state": {"method": "r²SCAN+rVV10", "program": "our DFT code", "energy_above_hull_meV_per_atom": 3, "band_gap_eV": 2.19, "magnetic_order_without_4f_moments": "none"}, "run_times": {"this_property": ["Our DFT code, HSE06 single point with band energies (12 atoms, 36 k-points, bands at 5 k-points): 2.9 min on 16 vCPUs (Intel Xeon)."]}}